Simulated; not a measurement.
{"property": "adsorption energy", "adsorbate": "pyridine", "adsorbate_name": "pyridine", "adsorbate_formula": "C5H5N", "surface": "α-cristobalite SiO₂(101) with 4.9 single silanols per nm²", "series": ["Adsorption of aromatic rings on α-cristobalite SiO₂(101) with 4.9 single silanols per nm², changing the ring", "Adsorption of pyridine on hydroxylated crystalline oxides, changing the oxide", "Adsorption of pyridine on hydroxylated SiO₂, changing its form and face", "Adsorption of pyridine on the metals, nitrides and oxides that meet in selective deposition, changing the surface", "Adsorption of pyridine on α-cristobalite SiO₂(101), changing how the surface is ended"], "definition": "The energy of the slab with one adsorbate, less those of the relaxed clean slab and the free adsorbate, so that a negative one means binding. It has no zero-point, thermal or spin–orbit term.", "method": "Plane-wave PAW DFT, with a dipole correction and Gaussian smearing of 0.01 eV, extrapolated to none. r²SCAN+rVV10 relaxed the slabs at a cutoff of 570 eV with the Γ point. rev-vdW-DF2, RPBE-D3, HSE06-D3 and ωB97M-V are self-consistent single points on those structures, at 510 eV (570 for ωB97M-V). D3 is the dftd3 library's, with zero damping for RPBE and Becke–Johnson damping for HSE06. The free adsorbate is in a box, at Γ, relaxed from a conformer that the learned potential OrbMol chose. The DFT code's cutoffs are the middle of a smooth edge, and its single points have its search for lower electronic states. The slab's runs have no spin, and that with the adsorbate was tested for a magnetic state.", "slab": "The slab was cut from the bulk crystal, with two sheets of tetrahedra. Its lowest layers are held at the bulk's places, and their cut bonds are capped with H. Its top was annealed with the learned potential PET-MAD-S 1.6, and r²SCAN+rVV10 then chose among several forms. Its cell has 64 O, 32 Si and 16 H, and one adsorbate on one side, which is 0.61 per nm².", "search": "The learned potential PET-MAD with D3 and another learned potential proposed poses from 240 starts and 52 further moves. DFT took a few steps in 10 trials, and went on to relax 5. The search was for the whole molecule, and didn't look for its reactions, whose products may lie much lower. Starts were put in contact, so a barrier may lie between the gas and a structure here.", "known_errors": "Against 14 measured energies of small molecules on hydroxylated silica, r²SCAN+rVV10 failed our check. It missed them by 0.51 eV on average (95% of their mean), mostly binding too strongly, and changes between like cases by 0.30 eV (326%). The other methods' errors in the energies were 83% in rev-vdW-DF2, 78% in RPBE-D3, 101% in HSE06-D3 and 93% in ωB97M-V. All but one of those cases set a powder against the best site of a small patch of glass, which has deep hollows and strained Si. They leave out additions across a Si–O bond, by a rule made after the first results. On quartz, the one crystal, r²SCAN+rVV10's error was 5%. In 76 adsorptions of molecules on silicon and, less often, its oxide and nitride, mostly weak ones, the mean differences from our values corrected to CCSD(T) were 8% (0.05 eV) for r²SCAN+rVV10, 10% for rev-vdW-DF2, 12% for ωB97M-V, 15% for RPBE-D3 and 17% for HSE06-D3. In 70 random cases, two searches that were at least as thorough as this one differed by over 0.05 eV in five (by up to 1.2 eV, or about 50%), and in a sixth only one of them found a minimum with the molecule whole. So a lower structure is missed in a few per cent or more. In 25 cases, 1.3 to 2 times the area moved the energy by 0.02 eV on average (1%), and 0.19 at most. In 27 cases on nine crystalline faces, a slab half as thick again moved it by 0.01 eV on average (1%) and 0.08 at most, but on rutile TiO₂(110) the thickness moved it by up to 0.3 eV (12%).", "adsorption_energy_eV": {"r²SCAN+rVV10": -0.88, "rev-vdW-DF2": -0.85, "RPBE-D3": -0.84, "HSE06-D3": -0.93, "ωB97M-V": -0.83}, "agreement": "The 5 functionals agree on the sign. They span 0.10 eV, or 11% of r²SCAN+rVV10's value.", "log10_of_the_desorption_rate_per_s": {"about": "Only an estimate, which takes the binding energy for the barrier. Its prefactor of 1e16 per second is assumed, and could be off by two or three powers of ten. Each 0.1 eV of error in the energy is about another, and r²SCAN+rVV10 mostly binds too strongly, so the true rate is probably higher, and may lie outside the range. A reaction may come first.", "150 °C": {"r²SCAN+rVV10": 6, "range_over_the_functionals": [5, 6]}, "300 °C": {"r²SCAN+rVV10": 8, "range_over_the_functionals": [8, 9]}}, "in_r²SCAN+rVV10": {"geometry": {"about": "A bond here is a distance within 0.4 Å of the sum of two covalent radii, or 0.3 Å with H.", "binding": "No atom of it is within bonding distance of the surface. It accepts 1 hydrogen bond.", "hydrogen_bonds_ang": [{"surface O–H···N": 1.6}], "height_of_its_lowest_C_over_the_outermost_O_ang": 1.26, "largest_move_in_the_slab_but_for_H_ang": {"O": 0.37}, "shortest_distance_to_its_periodic_images_ang": 8.21}, "parts_of_the_energy_eV": {"straining_the_slab": 0.29, "straining_the_adsorbate": 0.01, "joining_the_two_in_those_shapes": -1.18}, "rVV10's_term_within_the_whole_eV": -0.25, "bader_charges_e": {"net_on_the_adsorbate's_atoms": 0.09, "at_its_closest_bonds_before_and_after": {"surface H (which had bonds to 1 O)": [0.62, 0.63], "adsorbate N (which had bonds to 2 C)": [-1.24, -1.31]}}, "dipole_of_the_free_adsorbate_debye": 2.27, "shift_of_the_vacuum_level_on_adsorption_eV": -0.4, "structure": {"about": "In Å, from the slab's nearest atom, with z along the outward normal.", "cell_ang": [[12.857, 0.0, 0.0], [-2.052, 12.692, 0.0], [0.0, 0.0, 29.0]], "adsorbate": ["C -1.33 -3.69 1.88", "C -2.25 -2.80 1.36", "C -1.80 -1.58 0.87", "N -0.50 -1.24 0.89", "C 0.38 -2.11 1.38", "C 0.01 -3.35 1.89", "H -1.65 -4.65 2.26", "H -3.31 -3.03 1.30", "H -2.48 -0.86 0.44", "H 1.42 -1.81 1.35", "H 0.77 -4.02 2.27"], "nearest_atoms_of_the_slab": ["H 0.00 0.00 0.00", "O 0.31 0.62 -0.75", "O -3.97 -0.59 -1.74", "O -5.32 -2.25 -0.30", "O -1.86 -5.64 -0.44", "H 3.85 -1.71 -0.56", "H -6.06 -2.84 -0.13", "O -1.46 -0.48 -2.51", "H 2.66 0.80 -0.17", "H -4.30 -5.66 -0.39", "H -1.65 -6.58 -0.43", "Si 0.08 -0.09 -2.19", "O 3.94 -2.66 -0.69", "Si -2.93 0.16 -2.71", "O 0.88 -1.50 -2.27", "Si -5.23 -1.61 -1.79", "O -0.28 -3.85 -1.73", "O -2.86 -3.97 -2.17", "O -2.80 1.72 -2.32", "O 3.59 0.79 -0.41", "Si -1.55 -4.85 -1.83"]}}, "orbital_levels_from_the_vacuum_eV": {"about": "A thin slab's edges differ from a thick crystal's, and may be those of either face. An empty level within 1.2 eV of the vacuum is left out.", "r²SCAN+rVV10": {"clean_slab_over_the_whole_zone": {"highest_filled": -8.31, "lowest_empty": -1.59}, "free_adsorbate": {"highest_filled": -6.22, "lowest_empty": -1.66}, "with_the_adsorbate_on_the_mesh": {"highest_filled": -7.17, "lowest_empty": -2.12, "shares_of_those_on_the_adsorbate": [0.77, 0.97]}}, "HSE06": {"clean_slab_over_the_whole_zone": {"highest_filled": -9.17, "lowest_empty": -1.4}, "free_adsorbate": {"highest_filled": -7.09, "lowest_empty": -1.31}, "with_the_adsorbate_on_the_mesh": {"highest_filled": -7.61, "lowest_empty": -1.72, "shares_of_those_on_the_adsorbate": [0.99, 0.96]}}}, "runs_below": "They are those on the slab with its adsorbate, and any that ran out of memory. The references' had like inputs, and are left out with their warnings. The first steps were stopped after six on purpose, which the DFT code can call a failure.", "run_times": ["relaxations with a learned potential, and not DFT (123 atoms): 46 s on one shared H100.", "search for poses with the learned potential PET-MAD-S 1.6.0 and D3 (123 atoms): 1,421 s on 16 vCPUs (AMD EPYC).", "r²SCAN+rVV10 first steps from several poses in the DFT code, 3 runs (123 atoms): 129 to 264 s each on 8 vCPUs (AMD EPYC).", "r²SCAN+rVV10 relaxation, 5 runs (123 atoms): 192 to 270 s each on 8 vCPUs (AMD EPYC).", "r²SCAN+rVV10 single point, 2 runs (123 atoms): 199 to 271 s each on 8 vCPUs (AMD EPYC, Intel Xeon).", "rev-vdW-DF2 and RPBE single points (123 atoms): 37 s on 8 vCPUs (AMD EPYC).", "HSE06 single point (123 atoms): 12 s on one H200.", "ωB97M-V single point (123 atoms): 30 s on one H200."]}